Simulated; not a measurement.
{"formula": "CaMgSi", "space_group": "Pnma", "property": "the elastic constants, and the bulk, shear and Young's moduli, in HSE06+D3", "method": {"name": "small strains in HSE06, starting from the crystal as relaxed in HSE06+D3", "program": "dft", "run_in": "HSE06+D3", "as_run": ["The DFT code strained the relaxed crystal in HSE06+D3. Its stresses are corrected for a coarse k-mesh by runs of r²SCAN+rVV10. r²SCAN+rVV10 has next to no gap there, so a second coarse mesh checks that correction."], "in_general": "The crystal is relaxed in HSE06, with D3 dispersion if its ground state is in HSE06+D3 or has layers, chains or molecules, and strained slightly along each independent direction, in its magnetic order. Each cell's atoms are relaxed on a coarse k-mesh, and r²SCAN's change of stress on a fine one corrects for that, except in magnetic, correlated or nearly gapless insulators. The moduli are Hill's means at 0 K. The DFT code relaxes the crystal and each strained cell's atoms, and gives the stresses. Our own scripts combine them and fit the constants.", "caveats": ["Those differ slightly, which adds to the error of any difference between the runs, and can by itself fail a check."]}, "notes": ["The DFT code strained the relaxed crystal in HSE06+D3. Its stresses are corrected for a coarse k-mesh by runs of r²SCAN+rVV10. r²SCAN+rVV10 has next to no gap there, so a second coarse mesh checks that correction."], "values": {"bulk_modulus_in_HSE06+D3_in_GPa": 59, "shear_modulus_in_HSE06+D3_in_GPa": 50, "Young's_modulus_in_HSE06+D3_in_GPa": 117}, "structure": {"cell": {"a": 7.319, "b": 4.362, "c": 8.095}, "sites": [["Ca", "4c", 0.0178, 0.25, 0.1826], ["Mg", "4c", 0.1456, 0.25, 0.5652], ["Si", "4c", 0.271, 0.25, 0.8862]], "relaxed_in": "HSE06+D3", "starting_structure": "a measured one from the Crystallography Open Database"}, "notes_on_the_results": {"notes": ["Elastic constants in GPa (atoms relaxed under strains of about 2%, x along a and y in the plane of a and b): C₁₁ = 124, C₁₂ = 23.1, C₁₃ = 22.6, C₂₂ = 131, C₂₃ = 41.9, C₃₃ = 105, C₄₄ = 62.7, C₅₅ = 47.6, C₆₆ = 53.1.", "A polycrystal, by Hill's mean: bulk modulus 59.2 GPa, shear modulus 50.1 GPa, Young's modulus 117 GPa, Poisson's ratio 0.17.", "With 72 k-points on the coarse mesh in place of 54, the bulk and shear moduli are 59.2 and 50.0 GPa, and single strains' stiffnesses move by up to 2%.", "Held at HSE06+D3's lattice and not its own, and with its atoms relaxed, r²SCAN+rVV10 gives a bulk modulus of 65.8 GPa and a shear modulus of 49.8 GPa."], "on_the_method": {"caveats": ["With 72 k-points on the coarse mesh in place of 54, the bulk and shear moduli are 59.2 and 50.0 GPa, and single strains' stiffnesses move by up to 2%."]}}, "run_times": {"this_calculation": ["r²SCAN+rVV10 relaxation in a fixed cell for the elastic constants, 7 runs (12 atoms, 728 k-points): from 41 s to 2.7 min (both of those: 4 steps) on 16 vCPUs, summing to 13 min.", "HSE06+D3 relaxation in a fixed cell for the elastic constants, 5 runs (12 atoms, 54 k-points): from 21 s to 31 s (both of those: 3 steps) on 16 vCPUs, summing to 2.1 min.", "HSE06+D3 relaxation in a fixed cell for the elastic constants (12 atoms, 54 k-points, 3 steps): 2.1 min on 16 vCPUs (AMD EPYC).", "r²SCAN+rVV10 single point for the elastic constants, 12 runs (12 atoms): from 6 s (54 k-points) to 9 s (72 k-points) on 4 vCPUs (AMD EPYC), summing to 90 s.", "r²SCAN+rVV10 single point for the elastic constants, 6 runs (12 atoms, 728 k-points): 13 to 26 s each on 16 vCPUs, summing to 2.1 min.", "HSE06+D3 single point for the elastic constants, 5 runs (12 atoms, 72 k-points): 25 to 98 s each on 16 vCPUs, summing to 3.6 min.", "HSE06+D3 single point for the elastic constants (12 atoms, 72 k-points): 1.9 min on 16 vCPUs (Intel Xeon).", "Together these used 6.6 vCPU-hours."]}}